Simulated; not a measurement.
{"formula": "Cu3SeCl2", "space_group": "Cc", "property": "orbital make-up of the electronic states", "method": {"name": "r²SCAN, with Löwdin's projections of the states", "program": "our DFT code", "known_error": "In our tests on 61 crystals, our DFT code and VASP agreed within 0.05 eV on a centre and 1 point on a share nine times in ten, but another choice of orbitals often changes a share by 10 to 60% of itself, and typically moves a centre by 0.1 eV, or by 0.3 for an early metal's d and 0.7 for a metal's p."}, "notes": ["Our DFT code projects the states on free atoms' orbitals, made orthogonal by Löwdin's method, and our own script averages over energy, so counts and shares are approximate.", "A shell's centre is the mean energy of the middle 80% of its filled states, over all its element's atoms, and its marks are the means around their 10% and 90% points. Its count includes its share of the bonds, so a formally empty shell has one too.", "Energies are from the Fermi level, and states are counted down to −12 eV, or −17 for Se 4p and Cl 3p. A shell may have gaps between its marks, so its centre is a mean and needn't be a level. Weight in a distant band can pull a mark far out, and the centre too.", "Densities of states are of both spins, and are converged to about 5%, except beside narrow peaks and in dips. Those at the Fermi level are averaged over about 0.1 eV, so beside a steep edge they take in its tail.", "The rest of the states lies in shells that aren't named, such as most elements' outer s, or in no orbital, as between the atoms. Most metals' empty p shells aren't projected on, so their neighbours' counts and shares take in part of that weight.", "These states are calculated without spin–orbit coupling, which would split Se 4p.", "The remaining notes are on the crystal's structure and ground state.", "r²SCAN binds monovalent Cu in halides too weakly against divalent Cu and the metal, by 0.3 to 0.5 eV for each Cu atom in our tests against measurement. So it makes the real CuCl, CuBr and CuI unstable, and halides with less Cu too stable."], "structure": {"cell": {"a": 6.711, "b": 11.567, "c": 6.531, "beta": 109.15}, "sites": [["Cu", "4a", 0, 0.0824, 0], ["Cu", "4a", 0.0009, 0.2475, 0.5057], ["Cu", "4a", 0.0202, 0.4162, 0.9957], ["Se", "4a", 0.3819, 0.4181, 0.1233], ["Cl", "4a", 0.3779, 0.0821, 0.1171], ["Cl", "4a", 0.3805, 0.2462, 0.6208]], "relaxed_in": "r²SCAN", "starting_structure": "a calculated one from the Alexandria database"}, "values": {"filled_shells": {"Cu 3d": {"electrons_per_atom": 9.7, "centre_eV": -1.73, "lower_mark_eV": -3.6, "upper_mark_eV": -0.8}, "Se 4p": {"electrons_per_atom": 4.9, "centre_eV": -3.18, "lower_mark_eV": -5.0, "upper_mark_eV": -0.3}, "Cl 3p": {"electrons_per_atom": 5.6, "centre_eV": -5.22, "lower_mark_eV": -6.2, "upper_mark_eV": -2.0}}, "states_at_the_fermi_level_per_eV_per_atom": 0.61, "mean_states_per_eV_per_atom_in_ranges_from_the_fermi_level": {"−1.5 to 0 eV": 1.43, "−0.3 to 0 eV": 0.79, "0 to 0.3 eV": 0.47, "0 to 1.5 eV": 0.11}, "shares_at_the_fermi_level_percent": {"Cu 3d": 52, "Se 4p": 32, "Cl 3p": 12, "the rest": 5}, "states_at_the_fermi_level_per_eV_per_atom_of_its_element": {"Cu 3d": 0.64, "Se 4p": 1.16, "Cl 3p": 0.21}}, "ground_state": {"method": "r²SCAN", "program": "our DFT code", "energy_above_hull_meV_per_atom": 50, "magnetic_order": "none"}, "notes_on_the_results": {"notes": ["Within 1.5 eV of the Fermi level the density of states, per eV and atom and averaged over about 0.1 eV, is highest (2.33) at the lower end of that range. Within 1.5 eV of the Fermi level it is lowest (0.000) at +1.15 eV."]}, "run_times": {"this_property": ["Our DFT code, r²SCAN single point with density of states (12 atoms, 294 k-points, 1,584-point k-mesh for the density of states): 3.5 min on 16 vCPUs (Intel Xeon)."]}}